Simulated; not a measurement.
{"formula": "CeBiNSe2", "space_group": "P4/nmm", "property": "electric field gradients and quadrupole couplings", "method": {"name": "r²SCAN+rVV10", "program": "dft", "known_error": "In our tests on 74 crystals, 83 quadrupole couplings of various elements lay typically 10% from the measured ones, and within 25% four times in five, though small ones can be far off."}, "notes": ["The gradients are for atoms at rest. Vzz is the tensor's principal value of largest size. A coupling is the size of eQVzz/h, for the isotope's tabulated quadrupole moment Q (Stone, IAEA, INDC(NDS)-0833, 2021, and for Bi arXiv:2503.19488). A site's number counts its element's sites in the structure's order. The gradients are calculated with harder PAW data than usual, which can change the gradients at elements other than Bi by about a tenth.", "Spin–orbit coupling is left out, which can move the gradients at and beside Ce and Bi. In our tests it moved some heavy elements' by next to nothing, and Bi's in Bi₂Se₃ by over half.", "The remaining notes are on the crystal's structure and ground state.", "The ground state's two gaps alone don't show whether spin–orbit coupling has inverted the bands.", "Without spin–orbit coupling, the gap in r²SCAN+rVV10 of a compound of Pb, Bi or Po can be far wider than the real one, as it is in PbTe and Bi₂Te₃.", "With spin–orbit coupling a gap in r²SCAN+rVV10 is usually too narrow, unless the bands are inverted, so it needn't be nearer the real one than the gap without."], "values": {"sites": {"Ce": {"Vzz_1e21_V_per_m2": null}, "Bi": {"Vzz_1e21_V_per_m2": -40.0, "asymmetry": 0.0, "Vzz_axis": "along c (towards a neighbouring Se)", "isotope": "209Bi", "quadrupole_coupling_size_MHz": 408, "highest_NQR_line_MHz": 68.1}, "N": {"Vzz_1e21_V_per_m2": 0.64, "asymmetry": 0.0, "isotope": "14N", "quadrupole_coupling_size_MHz": 0.314, "highest_NQR_line_MHz": 0.235}, "Se1": {"Vzz_1e21_V_per_m2": -21.7, "asymmetry": 0.0}, "Se2": {"Vzz_1e21_V_per_m2": 26.4, "asymmetry": 0.0}}}, "structure": {"origin_choice": 2, "cell": {"a": 4.035, "c": 14.668}, "sites": [["Ce", "2c", 0.25, 0.25, 0.0755], ["Bi", "2c", 0.25, 0.25, 0.6372], ["N", "2a", 0.75, 0.25, 0], ["Se", "2c", 0.25, 0.25, 0.4002], ["Se", "2c", 0.25, 0.25, 0.8176]], "relaxed_in": "r²SCAN+rVV10", "starting_structure": "a calculated one, made by putting other elements into a structure from the Materials Project or the Crystallography Open Database and relaxing it with the learned potential PET-OMat"}, "ground_state": {"method": "r²SCAN+rVV10", "program": "dft", "energy_above_hull_meV_per_atom": 30, "magnetic_order": "none"}, "notes_on_the_results": {"notes": ["In 10²¹ V/m², Vzz comes out as +17.0 (asymmetry 0.00) at Ce. That isn't given as a value, since the f shell may be partly filled, and this calculation can't be relied on for which of its orbitals are filled.", "By Löwdin's projections, Bi's p orbital along the axis of Vzz holds 0.84 electrons, and the two across it 0.76 each on average. These counts move charge from anions to cations, so they compare only between sites with like neighbours, and to about 0.03 electron. In our tests an imbalance of under 0.2 electron followed the gradient poorly."]}, "run_times": {"this_property": ["r²SCAN+rVV10 single point with electric field gradients (10 atoms, 243 k-points, 800 eV cutoff): 2.6 min on 4 vCPUs (Intel Xeon).", "r²SCAN+rVV10 single point (10 atoms, 243 k-points): 73 s on 4 vCPUs (Intel Xeon).", "Together these used 15 vCPU-minutes."]}}